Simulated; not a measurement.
{"formula": "C17H14N4S", "space_group": "P2_1", "property": "spin–orbit splittings at the band edges", "method": {"name": "r²SCAN with spin–orbit coupling", "program": "dft", "known_error": "In our tests on 11 semiconductors with no atom heavier than tellurium, r²SCAN's split-off energies were typically 5% under the measured ones (in Carrier and Wei, arXiv:cond-mat/0403409), while its gaps are usually too narrow, and its spin splittings have had only one test against measurement (Sakano et al., arXiv:1205.3005)."}, "notes": ["The bands, and so the gap, were made self-consistent with spin–orbit coupling, with no atom moved.", "Coordinates of k are in the reciprocal axes of the conventional cell.", "The remaining notes are on the crystal's structure and ground state.", "In a crystal of molecules, the gap in r²SCAN+rVV10 was typically 35 to 45% narrower than by G₀W₀ in our tests."], "structure": {"cell": {"a": 9.52, "b": 6.189, "c": 12.757, "beta": 108.46}, "sites": [["C", "2a", 0.0014, 0, 0.1598], ["C", "2a", 0.0416, 0.3383, 0.922], ["C", "2a", 0.0834, 0.6824, 0.8481], ["C", "2a", 0.0991, -0.0125, 0.5849], ["C", "2a", 0.1082, 0.1687, 0.6513], ["C", "2a", 0.1663, 0.3638, 0.0119], ["C", "2a", 0.1952, -0.0267, 0.5227], ["C", "2a", 0.2133, 0.7126, 0.9389], ["C", "2a", 0.2124, 0.3265, 0.6541], ["C", "2a", 0.2543, 0.5513, 0.0237], ["C", "2a", 0.3009, 0.9004, 0.949], ["C", "2a", 0.3075, 0.2965, 0.5912], ["C", "2a", 0.3706, 0.3957, 0.281], ["C", "2a", 0.3816, 0.5895, 0.1165], ["C", "2a", 0.4226, 0.9317, 0.0403], ["C", "2a", 0.4273, 0.443, 0.5935], ["C", "2a", 0.4628, 0.7751, 0.1243], ["H", "2a", 0.0252, 0.6935, 0.0866], ["H", "2a", 0.0182, 0.8617, 0.5805], ["H", "2a", 0.0345, 0.1869, 0.7004], ["H", "2a", 0.0492, 0.8088, 0.7863], ["H", "2a", 0.1028, 0.9795, 0.2284], ["H", "2a", 0.1972, 0.2399, 0.075], ["H", "2a", 0.1917, 0.8356, 0.469], ["H", "2a", 0.2214, 0.4705, 0.7043], ["H", "2a", 0.2684, 1.0219, 0.8844], ["H", "2a", 0.3738, 0.185, 0.4074], ["H", "2a", 0.4406, 0.299, 0.8045], ["H", "2a", 0.5116, 0.3245, 0.1971], ["H", "2a", 0.4884, 0.0771, 0.0482], ["H", "2a", 0.4903, 0.4068, 0.5377], ["N", "2a", 0.2968, 0.1231, 0.5252], ["N", "2a", 0.4308, 0.4289, 0.2002], ["N", "2a", 0.4224, 0.2223, 0.3474], ["N", "2a", 0.4625, 0.6037, 0.6609], ["S", "2a", 0.2404, 0.5526, 0.3047]], "relaxed_in": "r²SCAN+rVV10", "starting_structure": "a measured one from the Crystallography Open Database"}, "values": {"r²SCAN_gap_without_the_coupling_eV": 2.16, "r²SCAN_gap_with_the_coupling_eV": 2.16, "valence_top_at": "zone-boundary point k = (0, 0, 0.5)", "conduction_bottom_at": "zone-boundary point k = (0, 0, 0.5)", "valence_spin_splitting_meV": 0, "valence_spin_splitting_coefficient_α_eV_Å": "under 0.05", "conduction_spin_splitting_meV": 0, "conduction_spin_splitting_coefficient_α_eV_Å": "under 0.05"}, "ground_state": {"method": "r²SCAN+rVV10", "program": "dft", "energy_above_hull_meV_per_atom": 225, "magnetic_order": "none"}, "notes_on_the_results": {"notes": ["Without the coupling, neither edge is a threefold level that lies clear of the other bands, so no split-off energy is given.", "Spins at the valence edge: the band's two branches lie within 1 meV of each other. Near the zone-boundary point k = (0, 0, 0.5) they have no splitting that is linear in k, or one with a coefficient under 0.05 eV Å. The fit gives about 0.020, which is too small to be resolved here.", "Spins at the conduction edge: the band's two branches lie within 1 meV of each other. Near the zone-boundary point k = (0, 0, 0.5) they have no splitting that is linear in k, or one with a coefficient under 0.05 eV Å.", "The remaining notes are on the crystal's structure and ground state.", "Its volume ends 6% smaller than in the measured structure from which it began. The calculation leaves out thermal and zero-point expansion."]}, "run_times": {"this_property": ["r²SCAN single point, 2 runs (72 atoms): 16 s (18 k-points) and 36 s (60 k-points) on 16 vCPUs (Intel Xeon).", "r²SCAN single point with band energies, 2 runs (72 atoms, 18 k-points): 19 s (bands at 13 k-points) and 40 s (bands at 45 k-points) on 16 vCPUs (Intel Xeon).", "r²SCAN+SOC single point with band energies (72 atoms, 18 k-points, with a search for the band edges over many further k-points): 4.7 min on 16 vCPUs (Intel Xeon).", "Together these used 1.8 vCPU-hours."]}}